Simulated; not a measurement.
{"formula": "C3H7NO2", "space_group": "Pna2_1", "property": "Bader charges", "method": {"name": "r²SCAN+rVV10, with Bader's analysis of the density", "program": "our DFT code", "known_error": "In our tests on over 100 crystals, our DFT code's and VASP's mean charges of an element differed by 0.01 e in the median, and by about 0.3 e at most, in perchlorates, where our DFT code's match a calculation with all the electrons."}, "notes": ["Sites are numbered by element in the order of the structure's list, and are given only where an element's atoms differ by 0.05 e or more.", "A Bader charge is not an oxidation state: in a salt it's usually smaller, and in an alloy it also counts how the atoms share the space.", "Our own script averages the atoms' charges, and gives any maximum of the density on a bond between two like atoms of a non-metal or metalloid to those atoms.", "The remaining notes are on the crystal's structure and ground state.", "In a crystal of molecules, the gap in r²SCAN+rVV10 was typically 35 to 45% narrower than by G₀W₀ in our tests."], "values": {"mean_charges_e": {"C": 0.68, "H": 0.25, "O": -1.28, "N": -1.19}, "charges_of_unlike_sites_e": {"C1": -0.03, "C2": 1.75, "C3": 0.3, "H1": 0.03, "H2": 0.51, "H3": 0.07, "H4": 0.02, "H5": 0.52, "H6": 0.51, "H7": 0.07}, "mean_basin_volumes_Å3": {"C": 7.0, "H": 4.6, "O": 17.0, "N": 12.8}}, "structure": {"cell": {"a": 11.773, "b": 5.852, "c": 5.81}, "sites": [["C", "4a", 0.0902, -0.0022, 0], ["C", "4a", 0.1442, 0.3031, 0.2864], ["C", "4a", 0.1637, 0.2071, 0.0443], ["H", "4a", 0.0003, 0.0434, 0.0039], ["H", "4a", 0.0566, 0.4434, 0.8813], ["H", "4a", 0.106, 0.8661, 0.1286], ["H", "4a", 0.1095, 0.9271, 0.8305], ["H", "4a", 0.1516, 0.3166, 0.7042], ["H", "4a", 0.1963, 0.5188, 0.8928], ["H", "4a", 0.2535, 0.1631, 0.0249], ["O", "4a", 0.0896, 0.4843, 0.3084], ["O", "4a", 0.1856, 0.1856, 0.4494], ["N", "4a", 0.1391, 0.3848, 0.8693]], "relaxed_in": "r²SCAN+rVV10", "starting_structure": "a measured one from the Crystallography Open Database"}, "ground_state": {"method": "r²SCAN+rVV10", "program": "our DFT code", "energy_above_hull_meV_per_atom": 75, "magnetic_order": "none"}, "notes_on_the_results": {"notes": ["The remaining notes are on the crystal's structure and ground state.", "Its volume ends 5% smaller than in the measured structure from which it began. The calculation leaves out thermal and zero-point expansion."]}, "run_times": {"this_property": ["Our DFT code, r²SCAN+rVV10 single point with Bader charges (52 atoms, 100 k-points): 29 s on 16 vCPUs (Intel Xeon)."]}}